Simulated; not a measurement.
{"formula": "ErCo2B2", "space_group": "I4/mmm", "property": "electron–phonon coupling and superconductivity", "method": {"name": "Harmonic phonons and their coupling to the electrons by linear response in r²SCAN, without spin–orbit coupling, and then the isotropic Eliashberg equations, with an assumed μ* of 0.13, the conventional value (arXiv:cond-mat/9604124), which we take at the phonons' root mean square energy", "program": "our DFT code", "known_error": "In our tests on 39 superconductors it gave 0.3 to 5.5 times the measured transition temperature, and typically 1.3 times, on 20 its λ was typically 1.5 times the value inferred from experiment, and a few metals that hardly superconduct, or don't, got transitions of up to 12 K, but no crystal in those tests has 4f moments."}, "notes": ["The mesh of phonons stands for a supercell 14 Å wide. The electrons' smearing of 0.4 eV, with which the phonons were calculated, can hide a weak charge-density wave. For the sums over the Fermi surface, the phonons and their coupling were interpolated onto a much denser mesh.", "The 4f moments of Er, which would break the pairs and could remove any transition, are left out.", "A transition temperature of zero means that none was found down to 0.1 K.", "The remaining notes are on the crystal's structure and ground state.", "Er is calculated as trivalent, with its 4f electrons held in the core, so their moment and levels are left out. Its PAW file is pslibrary's, regenerated with an added f projector that was set by agreement with VASP."], "caution": "The crystal's structure or ground state is in some doubt; see the notes after the results.", "values": {"electron_phonon_coupling_lambda": 0.25, "lambda_by_the_element_that_moves": {"Er": 0.06, "Co": 0.1, "B": 0.09}, "three_lowest_branches_share_of_lambda_percent": 25, "most_strongly_coupled_share_of_the_zone_that_gives_half_of_lambda_percent": 44, "superconducting_temperature_without_4f_moments_K": 0.0, "superconducting_temperature_at_other_mu_star_without_4f_moments_K": {"0.10": 0, "0.16": 0}, "superconducting_temperature_anisotropic_without_4f_moments_K": 0.0, "sommerfeld_coefficient_with_phonon_enhancement_mJ_per_K2_per_mol_of_formula_units": 4.3, "states_of_both_spins_at_fermi_level_per_eV_per_atom": 0.3, "plasma_energy_eV": 4.6, "root_mean_square_fermi_speed_1e6_m_per_s": 0.55, "coupling_weighted_logarithmic_mean_phonon_energy_meV": 30, "coupling_weighted_root_mean_square_phonon_energy_meV": 42, "lambda_times_mean_square_phonon_energy_meV2": 440, "phonon_energy_below_which_half_of_lambda_lies_meV": 32, "highest_phonon_energy_meV": 79}, "structure": {"cell": {"a": 3.518, "c": 9.193}, "sites": [["Er", "2a", 0, 0, 0], ["Co", "4d", 0, 0.5, 0.25], ["B", "4e", 0, 0, 0.3501]], "relaxed_in": "r²SCAN", "starting_structure": "a calculated one from the Materials Project"}, "ground_state": {"method": "r²SCAN", "program": "our DFT code", "energy_above_hull_meV_per_atom": 0, "magnetic_order_without_4f_moments": "none"}, "notes_on_the_results": {"notes": ["With an eighth of the points on the mesh for the Fermi surface, λ comes out within 1%. The full mesh's density of states is within 3% of the converged one. The phonons' own mesh wasn't refined. At q = (0.5, 0, 0.5) in the reciprocal axes of the cell that is given, where a distortion would double the primitive cell, the phonons are merely interpolated, so an instability there could be missed.", "The remaining notes are on the crystal's structure and ground state.", "Learned potentials relaxed some other structures of this formula and put them higher, and DFT didn't calculate them, so one may still be lower."]}, "run_times": {"this_property": ["Our DFT code, r²SCAN single point, 2 runs (5 atoms): 4 s (147 k-points) and 5 s (1,600 k-points) on 4 vCPUs (AMD EPYC).", "Our DFT code, r²SCAN relaxation (5 atoms, 800 k-points, 2 steps): 6 s on 4 vCPUs (AMD EPYC).", "Our DFT code, r²SCAN DFPT electron–phonon coupling with its ground state, Boltzmann resistivity and Eliashberg equations (5 atoms, 256 k-points, 32-point q-mesh, 6,912-point fine k- and q-mesh): 31 min on 16 vCPUs (Intel Xeon).", "Together these used 8.3 vCPU-hours."]}}